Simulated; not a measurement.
{"formula": "NaIBr3", "space_group": "P-1", "property": "relaxed structure and formation energy", "method": {"name": "r²SCAN+rVV10", "program": "dft"}, "notes": ["The values with spin–orbit coupling rest on a further run, with no atom moved. All the others leave it out.", "The hull is built from a list of measured and predicted phases of these elements, in the same method. Most of those were relaxed by a learned potential and then loosely by DFT, which in a few left the potential's cell as it was.", "A label such as Br1 counts that element's sites, in the structure's order.", "The formation energy is relative to bcc Na, solid I₂ and solid Br₂.", "Our list of phases has no other structure of this formula, so none was compared.", "The gap of a halide in r²SCAN+rVV10 is typically 25 to 35% too narrow, by our tests.", "With spin–orbit coupling a gap in r²SCAN+rVV10 is usually too narrow, so it needn't be nearer the real one than the gap without."], "caution": "Some of these results are doubtful; see the notes after them.", "structure": {"cell": {"a": 6.212, "b": 7.993, "c": 7.799, "alpha": 72.32, "beta": 72.22, "gamma": 63.91}, "sites": [["Na", "2i", 0.1955, 0.4232, 0.193], ["I", "2i", 0.229, 0.8902, 0.6809], ["Br", "2i", 0.0961, 0.2676, 0.5875], ["Br", "2i", 0.2928, 0.0376, 0.0946], ["Br", "2i", 0.3514, 0.5056, 0.7932]], "relaxed_in": "r²SCAN+rVV10", "before_relaxation": {"source": "a calculated one from the Alexandria database", "space_group": "P-1", "cell": {"a": 6.398, "b": 7.621, "c": 8.803, "alpha": 76.63, "beta": 69.58, "gamma": 70.89}, "sites": [["Na", "2i", 0.1803, 0.4331, 0.1946], ["I", "2i", 0.212, 0.9188, 0.6904], ["Br", "2i", 0.1041, 0.2819, 0.5655], ["Br", "2i", 0.2973, 0.0298, 0.0917], ["Br", "2i", 0.3252, 0.5464, 0.8268]]}}, "values": {"formation_energy_eV_per_atom": -0.715, "energy_above_hull_meV_per_atom": 36, "cohesive_energy_eV_per_atom": 2.12, "band_gap_eV": 1.9, "gap_is_direct": true, "least_direct_gap_eV": 1.9, "density_g_per_cm3": 3.99, "volume_Å3_per_atom": 32.47, "magnetic_order": "none", "formation_energy_with_spin_orbit_eV_per_atom": -0.715, "band_gap_with_spin_orbit_eV": 1.74, "least_direct_gap_with_spin_orbit_eV": 1.81, "dimensions_of_bonding": 3, "is_polar": false, "nearest_neighbours_Å": {"Br–Br": 2.45, "I–Br": 2.67, "Na–Br": 2.93}, "neighbours": {"Na": "6 Br at 2.93 to 3.16 Å and 1 I at 3.58 Å [1 more I at 4.11 Å]", "I": "3 Br (1 at 2.67, 1 at 2.74 and 1 at 3.07 Å) and 1 Na at 3.58 Å", "Br1": "1 I at 2.67 Å and 2 Na at 2.93 and 3.01 Å", "Br2": "1 Br at 2.45 Å, 1 I at 3.07 Å and 1 Na at 3.16 Å", "Br3": "1 I at 2.74 Å and 3 Na (1 at 2.93, 1 at 3.14 and 1 at 3.16 Å)"}, "lowest_mixture_of_other_formulas": [{"formula": "IBr3", "space_group": "P-1", "share_of_atoms": 0.4, "formation_energy_eV_per_atom": -0.043, "structure_is_by_analogy": true}, {"formula": "NaBr", "space_group": "Fm-3m", "share_of_atoms": 0.4, "formation_energy_eV_per_atom": -1.8, "structure_is_from": "the Materials Project"}, {"formula": "IBr", "space_group": "Cmcm", "share_of_atoms": 0.2, "formation_energy_eV_per_atom": -0.07, "structure_is_from": "the Materials Project"}], "energy_above_that_mixture_meV_per_atom": 36}, "notes_on_the_results": {"notes": ["DFT reaches this structure both by itself and after a learned potential has taken the relaxation's first steps. No distortion of lower symmetry was looked for, except any that an order of spins or orbitals brings, so the crystal may be unstable against one.", "The crystal's relaxation moved far from the starting structure.", "Through its 6 Br, Na shares edges with 3 Na and 1 I, and corners with 2 Na (Na–Br–Na 160°) and 4 I. Through its 3 Br, I shares an edge with 1 Na, and corners with 4 Na.", "No moments survive from a start with parallel spins.", "The band gap is direct, at Γ."], "on_the_method": {"known_error": "On compounds with a large volume per atom in our tests, it missed measured formation enthalpies by 0.06 eV per atom and volumes by 1.7% on average. Its competing phases and elements may have used any of our builds. Put on one zero, their energies agreed within 0.13 meV per atom in nine of ten, but about one magnetic run in fifty ended in another state."}}, "run_times": {"relaxation_and_ground_state": ["The learned potential PET-MAD, first guess at the structure, which DFT may not use (10 atoms): 14 s on 4 vCPUs (AMD EPYC).", "r²SCAN+rVV10 single point, 3 runs (10 atoms): from 10 s to 14 s (both of those: 36 k-points, spin-polarised) on 16 vCPUs (Intel Xeon), summing to 34 s.", "r²SCAN+rVV10 single point (10 atoms, 24 k-points): 9 s on 4 vCPUs (Intel Xeon).", "r²SCAN+rVV10 relaxation, 3 runs (10 atoms): from 7 s (24 k-points, 2 steps) to 23 s (18 k-points, 11 steps) on 16 vCPUs (Intel Xeon), summing to 45 s.", "r²SCAN+rVV10 single point with band energies, 2 runs (10 atoms, 36 k-points): 7 s (bands at 38 k-points) and 8 s (bands at 128 k-points) on 16 vCPUs (Intel Xeon).", "r²SCAN+rVV10+SOC single point with band energies, 2 runs (10 atoms, 24 k-points): 22 s (with a search for the band edges over many further k-points) and 23 s (bands at 13 k-points) on 16 vCPUs (Intel Xeon).", "Together these used 39 vCPU-minutes."]}}